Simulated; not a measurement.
{"property": "binding energies and charge levels of a defect pair", "host": "zinc-blende GaAs", "formula": "GaAs", "space_group": "F-43m", "defect": "N on a site of As next to an interstitial H", "symbol": "N_As–H_i", "method": "The defects' values and the gaps are calculated by DFT, and not measured. The main ones are the hybrid HSE06's, with r²SCAN's beside them where those were obtained. The program is the DFT code, a plane-wave PAW code, at 420 eV, with one mean-value k-point in each supercell. In every functional the cell is held at r²SCAN's lattice, and the host's sites and the distances between them are r²SCAN's. At each charge r²SCAN relaxed many starts in the small cell (sites, bonds made or broken, spins and random moves), and the best of those in the main cell. HSE06 then relaxed the best few at the charges that might be stable, with further starts where a carrier might settle on one atom. In the main cell the lowest states' energies add r²SCAN's change from that k-point to a 2×2×2 mesh. Charged cells have Kumagai and Oba's correction (Phys. Rev. B 89, 195205), by our own code, with the static permittivity. Band edges are the perfect crystal's in the same functional, a hybrid's from a coarse mesh plus r²SCAN's change to a fine one, and they aren't shifted to the measured gap. As a check of the size, r²SCAN's lowest structures were relaxed again in the large cell. There is no spin–orbit coupling, dispersion term or vibrational energy. Each run's spin is collinear and fixed. Open shells with no net spin were tried only on dangling bonds in a covalent crystal, or where some moments had turned over by themselves. Holes on separate anions were mostly tried only with parallel spins, so their net spin is undecided.", "known_error": "Against 60 measured levels of pairs, most of them in Si and none a deep one in an oxide, this method's HSE06 missed by 0.09 eV on average and by at most 0.42, so close levels or spins may be in the wrong order, and 14 of the 60 came out metastable or at or beyond a band's edge. Against 18 measured binding energies HSE06 missed by 0.21 eV on average and by at most 0.74, nearly always binding too strongly. Other functionals' values weren't checked against measurements. Levels in wide-gap oxides and nitrides are probably less sure, since they move with the share of exact exchange. The large cell moved about 95% of r²SCAN's levels and bindings by 0.09 eV or less, though it tends to move a layered host's further. Searching 61 defects again, with three times the random moves, found a lower state in HSE06 for 5 of them, by 0.2 to 0.5 eV, and at 7 of 183 stable charges.", "definitions": "The two parts are nearest neighbours of their kinds of site, and an interstitial lies beside its partner or on an atom beside it. A binding energy is the separate parts' energy less the pair's, so it's positive where they attract. At a fixed charge the parts share it in the cheapest way that their counted states allow, which may leave a hole (h⁺) or an electron (e⁻) to the crystal. At a given Fermi level each has its own stable charge, and electrons come and go at that level. A neutral defect is the lowest of its neutral state and its charged ones with their carriers given to the crystal, at the band's edge or self-trapped. Each charge has the lowest sites, shape and spin that were found for it, so a level may join states on unlike sites. Levels are thermodynamic. Stable charges, structures and unlabelled values are HSE06's. A level at or just beyond an edge is of a localised state, and may lie inside the real gap, above all where HSE06's is too narrow. Another functional's values are for the same charges, from its own valence band, and may lie outside its own gap. They're left out where no such state was obtained in it, or its lowest isn't counted. A state isn't counted if a carrier has over 30% of its weight spread on the far half of the atoms, so shallow, hydrogen-like levels are missing, and such a donor or acceptor shows as charged across the gap. Nor is one in which the host breaks down at an extreme charge, by joining its anions with more holes than the parts bring or by further atoms leaving their sites, though most that have a milder charge's shape do count, as do most pairs with v_O at +2. Such states weren't searched in full. A state's energy is its cell's less the perfect cell's, with its electrons exchanged at the valence band's top and no reservoir for its atoms. Its nearest atoms are in Å from its middle. An atom's moment is the spin in its share of the cell, which can be a neighbour's dangling bond's. A small v is a vacancy.", "notes_with_values_in_HSE06_unless_they_name_another_method": ["Some of these results are doubtful; see the notes after them."], "band_gap_eV": {"HSE06": 1.35, "r2SCAN": 0.96}, "binding_energies": {"at_fixed_charge": [{"reaction": "N_As(0) + H_i(+1) → N_As–H_i(+1)", "binding_eV": {"HSE06": 1.34, "r2SCAN": 1.25, "r2SCAN_in_the_large_cell": 1.23}}, {"reaction": "N_As(0) + H_i(+1) + e⁻ → N_As–H_i(0)", "binding_eV": {"HSE06": 1.68}}, {"reaction": "N_As(0) + H_i(-1) → N_As–H_i(-1)", "binding_eV": {"HSE06": 1.06, "r2SCAN": 1.02, "r2SCAN_in_the_large_cell": 1.01}}], "by_fermi_level_in_HSE06": [{"fermi_level": "the valence band's top", "reaction": "N_As(0) + H_i(+1) → N_As–H_i(+1)", "binding_eV": {"HSE06": 1.34}}, {"fermi_level": "mid-gap", "reaction": "N_As(0) + H_i(+1) → N_As–H_i(+1)", "binding_eV": {"HSE06": 1.34}}, {"fermi_level": "the conduction band's bottom", "reaction": "N_As(0) + H_i(-1) → N_As–H_i(-1)", "binding_eV": {"HSE06": 1.06}}], "between_neutral_defects_in_HSE06": {"binding_eV": {"HSE06": 1.68}, "with_their_carriers_in_the_crystal": ["H_i(+1)"]}}, "stable_charges_in_HSE06": [1, 0, -1], "charge_transition_levels": [{"transition": "(+1/0)", "above_valence_band_eV": {"HSE06": 1.01, "r2SCAN": 0.73, "r2SCAN_in_the_large_cell": 0.73}, "below_conduction_band_in_HSE06_eV": 0.33}, {"transition": "(0/-1)", "above_valence_band_eV": {"HSE06": 1.09, "r2SCAN": 0.9, "r2SCAN_in_the_large_cell": 0.9}, "below_conduction_band_in_HSE06_eV": 0.26}], "parts_alone": {"N_As": {"stable_charges_in_HSE06": [0], "charge_transition_levels": []}, "H_i": {"stable_charges_in_HSE06": [1, -1], "charge_transition_levels": [{"transition": "(+1/-1)", "above_valence_band_eV": {"HSE06": 0.91, "r2SCAN": 0.7, "r2SCAN_in_the_large_cell": 0.7}, "below_conduction_band_in_HSE06_eV": 0.44}], "levels_of_metastable_charges_between": [{"transition": "(0/-1)", "above_valence_band_eV": {"HSE06": 0.43, "r2SCAN": 0.3, "r2SCAN_in_the_large_cell": 0.31}, "below_conduction_band_in_HSE06_eV": 0.92}]}}, "states": [{"method": "HSE06, with r²SCAN's change to the finer mesh in its energy", "charge": 1, "stable_for_fermi_levels_eV": [0.0, 1.01], "net_spin_μB": 0, "structure": "One H lies between the sites, with 1 N at 1.02 Å and 4 Ga at 2.48 to 2.54 Å. One N lies 0.45 Å from a 4-fold site of As, with 1 H at 1.02 Å and 3 Ga at 2.06 Å. Those two atoms are 1.02 Å apart.", "energy_eV": {"HSE06": 4458.347}, "of_which_Kumagai_Oba_correction_eV": 0.048, "nearest_atoms": ["H -0.30 -0.29 -0.29", "N 0.30 0.29 0.29", "Ga 1.36 -1.10 1.36", "Ga 1.36 1.37 -1.11", "Ga -1.11 1.37 1.36", "Ga -1.76 -1.76 -1.76"], "next_state_found": {"method": "HSE06", "higher_by_eV": {"HSE06": 0.35}, "net_spin_μB": 0, "structure": "One N lies 0.79 Å from a 4-fold site of As, with 1 H at 1.03 Å and 3 Ga at 2.07 Å. One H lies between the sites, with 1 N at 1.03 Å and 3 Ga at 2.29 Å. Those two atoms are 1.03 Å apart."}}, {"method": "HSE06, with r²SCAN's change to the finer mesh in its energy", "charge": 0, "stable_for_fermi_levels_eV": [1.01, 1.09], "net_spin_μB": 1, "structure": "One H lies between the sites, with 1 N at 1.04 Å and 4 Ga at 2.18 to 2.44 Å. One N lies 0.56 Å from a 4-fold site of As, with 1 H at 1.04 Å and 3 Ga at 2.04 Å. Those two atoms are 1.04 Å apart. Its largest moments, in μB, are 0.32 on Ga and 0.20 on H.", "energy_eV": {"HSE06": 4459.362}, "of_which_Kumagai_Oba_correction_eV": 0, "nearest_atoms": ["H -0.30 -0.30 -0.30", "N 0.30 0.30 0.30", "Ga 1.32 -1.14 1.32", "Ga 1.32 1.32 -1.14", "Ga -1.14 1.32 1.32", "Ga -1.56 -1.56 -1.56"], "next_state_found": {"method": "HSE06", "higher_by_eV": {"HSE06": 0.33}, "net_spin_μB": 1, "structure": "One N lies 0.90 Å from a 4-fold site of As, with 1 H at 1.03 Å and 3 Ga at 2.05 Å. One H lies between the sites, with 1 N at 1.03 Å, 3 Ga at 2.32 Å and 3 As at 2.70 Å. Those two atoms are 1.03 Å apart. Its largest moments, in μB, are 0.47 on Ga."}}, {"method": "HSE06, with r²SCAN's change to the finer mesh in its energy", "charge": -1, "stable_for_fermi_levels_eV": [1.09, 1.35], "net_spin_μB": 0, "structure": "One Ga lies between the sites, with 1 N at 2.00 Å, 1 H at 2.47 Å, 1 Ga at 2.52 Å and 2 As at 2.59 Å. One N lies 0.92 Å from a 4-fold site of As, with 1 H at 1.02 Å and 3 Ga at 2.00 to 2.02 Å. One H lies between the sites, with 1 N at 1.02 Å, 3 Ga at 2.38 to 2.47 Å and 3 As at 2.49 to 2.82 Å. A 4-fold site of Ga is empty, 1.28 Å from the Ga, 2.48 Å from the N and 2.40 Å from the H.", "energy_eV": {"HSE06": 4460.45}, "of_which_Kumagai_Oba_correction_eV": 0.124, "nearest_atoms": ["Ga -0.37 -1.06 -0.37", "N -0.43 0.94 -0.43", "H 0.26 1.24 0.26", "Ga -2.06 1.74 0.46", "Ga 0.46 1.74 -2.06", "As 1.86 0.18 1.86", "As 1.77 -2.42 -0.91", "As -0.91 -2.42 1.77", "Ga -2.14 -1.38 -2.14", "As -0.82 3.16 2.02", "As 2.02 3.17 -0.82", "Ga 0.65 1.67 3.34", "Ga 3.34 1.67 0.65", "Ga 0.57 4.57 0.57"], "next_state_found": {"method": "HSE06, with r²SCAN's change to the finer mesh in its energy", "higher_by_eV": {"HSE06": 0.27}, "net_spin_μB": 0, "structure": "One H lies between the sites, with 1 N at 1.04 Å and 4 Ga at 2.02 to 2.37 Å. One N lies 0.72 Å from a 4-fold site of As, with 1 H at 1.04 Å and 3 Ga at 2.02 Å. Those two atoms are 1.04 Å apart."}}], "search": {"charges_tried": [-3, -2, -1, 0, 1, 2, 3], "r2SCAN_relaxations_in_the_small_cell": 383, "r2SCAN_relaxations_in_the_main_cell": 25, "HSE06_relaxations": 11}, "host_crystal": {"lattice": "relaxed in r²SCAN", "primitive_cell_Å": ["2.8335 -2.8335 0.0000", "-2.8335 0.0000 -2.8333", "2.8335 2.8335 0.0000"], "atoms_Å": ["Ga 0.0000 0.0000 0.0000", "As 1.4167 -1.4167 -1.4167"], "static_permittivity_in_r2SCAN_xx_yy_zz": [13.6, 13.6, 13.6], "supercells": {"small": {"atoms": 64, "nearest_image_Å": 11.3}, "main": {"atoms": 216, "nearest_image_Å": 17.0, "matrix": [[3, 6, 3], [3, 0, 3], [3, 0, -3]], "k_point": [0.23, -0.23, -0.25]}, "large": {"atoms": 440, "nearest_image_Å": 23.7}}}, "notes_on_the_results": {"notes_with_values_in_HSE06_unless_they_name_another_method": ["N_As–H_i(-1) has more of the host's atoms off their sites than at +1, so its further carriers may be held by the rearranged host as much as by the defect."]}, "run_times": ["search of many r²SCAN relaxations, four at a time, in the small cell, 10 runs (64 to 65 atoms): 1,241 to 2,603 s each on 16 vCPUs (AMD EPYC, Intel Xeon).", "r²SCAN relaxation, in the main cell: 72 s on 32 vCPUs (AMD EPYC).", "r²SCAN relaxation, in the main cell, 25 runs: 7 to 17 s each on one H100.", "HSE06 band edges, in the primitive cell (2 atoms): 15 s on 32 vCPUs (AMD EPYC).", "r²SCAN band edges, in the primitive cell, 2 runs (2 atoms): 6 to 25 s each on 32 vCPUs (AMD EPYC).", "HSE06 relaxation, in the main cell, 12 runs: 16 to 51 s each on one H100.", "r²SCAN single point, in the main cell on 2×2×2 k-points: 273 s on 32 vCPUs (AMD EPYC).", "r²SCAN single point, in the main cell on 2×2×2 k-points, 12 runs: 11 to 20 s each on one H100.", "r²SCAN single point, in the main cell, 5 runs: 5 to 8 s each on one H100.", "r²SCAN relaxation, in the large cell, 4 runs: 14 to 37 s each on one H100."]}